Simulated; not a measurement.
{"material": "amorphous Zr₅₅Ta₂₅Si₂₀", "family": "amorphous metals", "design": {"base": "Zr", "second": "Si", "second_percent": 20, "third": "Ta", "third_percent": 25, "fourth": null, "fourth_percent": 0}, "nominal_atomic_percent": {"Si": 20.0, "Ta": 25.0, "Zr": 55.0}, "method": "One cell of this glass, which learned potentials quenched from the melt and DFT then relaxed. One cell's values scatter about the glass's. So fast a quench leaves more disorder than a real glass has, and the composition may really crystallise or unmix. VASP then calculated the cells in r²SCAN at one k-point, without spin. A cell counts as relaxed if no force is over 0.15 eV/Å. For the moduli, our DFT code relaxed the atoms of this cell further, to a tolerance of 0.01 eV/Å, in r²SCAN at one k-point, at VASP's volume and with spin treated as in VASP. No atom moved by more than 0.08 Å. Our DFT code then relaxed the atoms again under each of six strains, at ±1%. A cell gives no moduli if an atom then moves by over 0.15 Å. One k-point is coarse for a metal, so a finer mesh could move the moduli either way. The moduli are Voigt's averages, an upper bound. Neighbours are counted within the mean of their solid-angle shells, and their means are over the atoms. The mean bond length averages each kind of bond's median. The formation energy is from the elements' crystals and molecules, whose runs had their own cutoff and k-meshes, with no correction.", "check_against_measurements": {"summary": "Against measurements on amorphous metals, this method's mean error, and its root-mean-square error in a change, were: density 3% high and 9% (31 cases); Young's modulus 9% low and 17% (58 cases, and 2 with no value). Over amorphous materials of all sorts, they were 1% high and 2% for 50 bond lengths, and 1% high and 13% for 53 coordination numbers. No formation energy or thermal conductivity was compared. Magnetisations were compared almost only for alloys rich in Fe, Co and Ni. The spins start parallel, so a dilute alloy can keep a moment here and really be no ferromagnet, as Co₄₅Y₅₅ did, with 0.12 T. Moduli for which DFT relaxed the atoms under strain, as here, weren't compared with measurements. In those that were, a learned potential proposed how the atoms shift, which relaxes them less fully, and so gives stiffer values. So this record's method is probably further below measured moduli, on average, than that comparison shows.", "properties": {"density": {"bar": "missed, with an error in a change of 9%, against a bar of 5.5% and 80% for predicting no change", "least_change_taken_as_resolved": "10%"}, "Young's modulus": {"bar": "unchecked", "least_change_taken_as_resolved": "22%"}}}, "atoms_in_the_cell": {"Si": 20, "Ta": 24, "Zr": 54}, "density_g_per_cm3": 8.292, "youngs_modulus_gpa": 98.679, "mean_coordination": 12.184, "mean_bond_length_angstrom": 3.061, "formation_energy_ev_per_atom": -0.248, "bulk_modulus_gpa": 122.318, "shear_modulus_gpa": 36.132, "failures": [], "structure_from_the_learned_potential": {"cubic_cell_side_angstrom": 12.552, "positions_angstrom": {"Si": [[10.14, 3.562, 3.802], [5.628, 11.373, 1.663], [2.824, 10.83, 10.161], [8.53, 10.565, 4.748], [12.521, 9.836, 6.08], [3.388, 6.657, 8.806], [5.342, 5.112, 11.511], [1.799, 11.224, 1.54], [8.884, 8.308, 8.408], [3.771, 3.904, 6.295], [8.92, 6.299, 0.856], [2.289, 7.863, 3.529], [11.263, 9.36, 12.414], [5.028, 11.314, 6.469], [12.496, 4.617, 9.901], [2.998, 2.475, 3.416], [10.189, 1.246, 7.328], [6.584, 7.253, 4.845], [6.155, 2.017, 8.229], [8.007, 3.768, 8.707]], "Ta": [[1.923, 1.985, 5.877], [6.672, 4.265, 1.213], [0.669, 0.496, 3.748], [10.106, 6.284, 9.574], [2.461, 11.523, 6.298], [0.109, 2.34, 8.183], [6.746, 9.215, 3.136], [6.576, 12.304, 11.813], [0.355, 8.846, 1.82], [1.437, 10.283, 3.999], [11.745, 11.405, 1.642], [11.38, 1.33, 12.465], [10.947, 9.231, 9.88], [9.687, 0.446, 4.862], [10.73, 1.286, 2.54], [4.68, 6.701, 3.007], [12.333, 12.426, 6.376], [11.046, 10.667, 4.122], [1.027, 1.997, 10.765], [1.742, 0.158, 8.785], [11.745, 2.499, 5.582], [0.223, 3.918, 12.528], [12.311, 7.931, 4.27], [8.961, 8.082, 11.28]], "Zr": [[5.323, 4.587, 8.684], [6.36, 7.337, 9.625], [11.284, 6.0, 2.463], [6.365, 7.109, 0.599], [3.676, 4.303, 1.227], [10.433, 3.107, 10.538], [2.329, 5.244, 4.35], [6.902, 9.32, 6.691], [8.499, 11.834, 2.19], [7.323, 9.778, 0.308], [3.657, 12.281, 12.275], [1.714, 1.45, 1.068], [3.535, 12.225, 3.446], [5.053, 9.737, 11.131], [4.321, 9.196, 4.844], [11.44, 7.626, 7.341], [8.207, 2.937, 6.109], [9.35, 7.998, 5.086], [9.653, 11.471, 11.857], [8.268, 1.096, 9.624], [3.976, 9.296, 8.212], [1.523, 9.099, 11.828], [11.305, 0.002, 9.449], [0.48, 11.638, 11.567], [8.015, 4.938, 11.112], [3.649, 7.179, 11.555], [8.243, 5.627, 3.458], [7.758, 10.494, 9.606], [9.946, 3.818, 1.053], [6.414, 12.093, 4.244], [0.856, 7.176, 9.597], [8.236, 1.877, 0.112], [1.881, 7.928, 6.444], [3.778, 9.225, 1.664], [0.666, 10.137, 8.583], [2.639, 4.535, 10.674], [0.315, 3.369, 2.921], [5.362, 2.428, 11.181], [9.663, 8.74, 2.01], [1.522, 4.875, 7.482], [5.056, 12.233, 9.122], [11.532, 5.403, 5.317], [5.484, 4.194, 4.102], [4.597, 6.509, 6.431], [10.014, 10.642, 7.157], [1.664, 6.379, 1.279], [7.807, 2.332, 3.225], [10.558, 4.241, 7.784], [3.346, 2.347, 8.565], [5.301, 1.6, 1.799], [7.55, 12.516, 6.938], [4.884, 1.476, 5.837], [11.425, 6.561, 12.081], [7.918, 6.046, 7.112]]}}, "structure_relaxed_by_dft": {"cubic_cell_side_angstrom": 12.533, "positions_angstrom": {"Si": [[10.08, 3.511, 3.819], [5.566, 11.346, 1.583], [2.839, 10.622, 10.114], [8.547, 10.622, 4.723], [12.099, 9.529, 6.012], [3.3, 6.661, 8.655], [5.274, 5.086, 11.499], [1.824, 11.127, 1.621], [8.89, 8.331, 8.378], [3.777, 3.939, 6.314], [8.846, 6.3, 0.893], [2.366, 7.809, 3.624], [11.211, 9.27, 12.44], [5.121, 11.318, 6.467], [12.424, 4.771, 9.804], [2.945, 2.38, 3.331], [10.185, 1.21, 7.259], [6.671, 7.421, 4.818], [6.125, 2.072, 8.209], [7.841, 3.897, 8.68]], "Ta": [[1.956, 2.018, 5.878], [6.589, 4.219, 1.24], [0.707, 0.445, 3.8], [9.912, 6.241, 9.596], [2.599, 11.71, 6.309], [0.235, 2.375, 8.221], [6.703, 9.283, 3.066], [6.585, 12.298, 11.711], [0.263, 8.828, 1.987], [1.428, 10.214, 4.223], [11.754, 11.402, 1.573], [11.38, 1.262, 12.37], [10.937, 9.28, 9.901], [9.703, 0.506, 4.793], [10.85, 1.329, 2.485], [4.708, 6.627, 3.002], [12.366, 12.306, 6.319], [11.056, 10.731, 4.034], [1.276, 1.937, 10.846], [1.791, 0.142, 8.822], [11.793, 2.527, 5.593], [0.267, 3.937, 0.006], [12.427, 7.535, 4.352], [8.917, 8.079, 11.311]], "Zr": [[5.189, 4.683, 8.6], [6.462, 7.265, 9.663], [11.21, 6.004, 2.429], [6.278, 7.133, 0.593], [3.547, 4.141, 1.138], [10.515, 3.145, 10.672], [2.328, 5.177, 4.303], [6.985, 9.371, 6.675], [8.539, 11.918, 2.114], [7.404, 9.853, 0.307], [3.603, 12.291, 12.186], [1.597, 1.315, 1.154], [3.583, 12.12, 3.454], [5.139, 9.703, 11.141], [4.372, 9.195, 4.879], [11.429, 7.463, 7.563], [8.229, 2.98, 6.074], [9.516, 8.113, 5.133], [9.705, 11.453, 11.682], [8.307, 1.22, 9.568], [4.127, 9.239, 8.164], [1.551, 9.153, 12.01], [11.379, 0.052, 9.378], [0.519, 11.602, 11.48], [7.99, 4.853, 11.176], [3.645, 7.232, 11.461], [8.101, 5.59, 3.502], [7.694, 10.506, 9.565], [9.915, 3.825, 1.059], [6.43, 12.177, 4.199], [0.907, 7.328, 9.685], [8.2, 1.894, 0.047], [1.861, 7.943, 6.489], [3.762, 9.151, 1.688], [0.671, 10.134, 8.411], [2.575, 4.601, 10.553], [0.327, 3.418, 2.936], [5.339, 2.413, 11.092], [9.588, 8.752, 2.05], [1.416, 4.906, 7.359], [5.037, 12.235, 9.133], [11.033, 5.347, 5.512], [5.321, 3.974, 3.942], [4.642, 6.483, 6.257], [9.948, 10.69, 7.227], [1.679, 6.429, 1.317], [7.795, 2.296, 3.188], [10.418, 3.968, 7.965], [3.375, 2.392, 8.552], [5.328, 1.557, 1.711], [7.537, 0.045, 6.883], [4.843, 1.465, 5.817], [11.37, 6.476, 12.041], [7.995, 6.106, 6.994]]}}, "run_times": ["tight r²SCAN relaxation in our DFT code, 6 runs (98 to 102 atoms): 27 to 49 s each on 16 vCPUs (AMD EPYC, Intel Xeon).", "r²SCAN relaxations in our DFT code at a strain of each sign, 16 runs (98 to 102 atoms): 65 to 160 s each on 16 vCPUs (AMD EPYC, Intel Xeon)."]}